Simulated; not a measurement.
{"formula": "Sr4HfP4", "space_group": "P-43n", "property": "refractive index and optical absorption", "method": {"name": "r²SCAN+rVV10 by independent particles, moved to HSE06's gap, without excitons, local fields, phonons or spin–orbit coupling", "program": "dft", "known_error": "In our tests on 54 crystals with direct gaps over 1.2 eV, it missed the refractive index measured below the gap by 3% on average, while Abbe numbers were about a quarter too high, and absorption near the edge was often only half the measured."}, "notes": ["The onsets share the error of HSE06's gap. In our tests on 150 semiconductors to which it gave 1 to 4 eV, HSE06 missed the measured gap by 0.3 eV on average, and was up to about 1 eV too narrow in ionic ones.", "The remaining notes are on the crystal's structure and ground state.", "The gap in r²SCAN+rVV10 is typically 20 to 30% too narrow, by our tests."], "caution": "Some of these results are doubtful; see the notes after them.", "structure": {"cell": {"a": 12.745}, "sites": [["Sr", "8e", 0.1504, 0.1504, 0.1504], ["Sr", "24i", 0.0918, 0.3501, 0.8607], ["Hf", "2a", 0, 0, 0], ["Hf", "6c", 0.25, 0.5, 0], ["P", "8e", 0.3882, 0.3882, 0.3882], ["P", "24i", 0.1103, 0.357, 0.6181]], "relaxed_in": "r²SCAN+rVV10", "starting_structure": "a guess, made by putting other elements into another crystal's structure, and relaxing or resizing it with learned potentials"}, "values": {"refractive_index_at_long_wavelengths": 2.68, "electronic_permittivity": 7.19, "refractive_index_at_589_nm": 3.19, "abbe_number": null, "onset_of_direct_absorption_at_1_per_μm_eV": 2.26, "onset_above_band_gap_eV": 0.01, "onset_of_direct_absorption_at_10_per_μm_eV": 2.44, "direct_absorption_at_589_nm_per_μm": 0, "efficiency_of_an_ideal_solar_cell_0.5_μm_thick_by_direct_absorption_percent": 17.1}, "ground_state": {"method": "r²SCAN+rVV10", "program": "dft", "energy_above_hull_meV_per_atom": 0, "magnetic_order": "none"}, "notes_on_the_results": {"notes": ["Every transition is moved up by 0.39 eV, which makes the least direct gap 2.25 eV, as in HSE06. That is also its band gap.", "The transition across r²SCAN+rVV10's least direct gap, at Γ, is allowed: its Kane energy 2|p|²/m is 1.57 eV, as a mean over polarisations. Several states lie at each end, and the Kane energy is summed over those at one end. Another strong transition lies only 0.09 eV higher, and isn't counted.", "Up to 9 eV, the mean ε₂, smoothed by 0.1 eV, has peaks of 8.7 at 2.9 eV, 8.3 at 3.8 eV and 8.9 at 5.5 eV.", "The index rises by 0.5006 from 656 to 486 nm, for an Abbe number of 4.4, which doesn't count, since the crystal absorbs at or near those wavelengths.", "Sunlight (AM1.5G) offers 9.8 mA/cm² above the band gap of 2.25 eV, of which a film 500 nm thick on a mirror, with no reflection at its front, absorbs 9.5. With only the radiative loss of a perfect absorber with that gap, a film's efficiency would be 17.1%."]}, "run_times": {"this_property": ["HSE06 single point (72 atoms, 4 k-points): 69 s on 32 vCPUs (Intel Xeon).", "r²SCAN+rVV10 single point with independent-particle optics (72 atoms, 3×3×3 k-mesh, 907 bands, k·p interpolation between the k-points): 6.0 min on 16 vCPUs (Intel Xeon).", "r²SCAN+rVV10 single point with independent-particle optics (72 atoms, 3×3×3 k-mesh, 1 k-point for the optics, 331 empty bands): 7.2 min on 16 vCPUs (Intel Xeon).", "Together these used 4.2 vCPU-hours."]}}